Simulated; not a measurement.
{"material": "PtIn₂ on AlN(000-1)", "family": "contacts to nitride semiconductors", "design": {"semiconductor": "AlN", "face": "(000-1)", "contact": "PtIn2"}, "name": "PtIn₂ on AlN(000-1)", "semiconductor": "AlN", "semiconductor_face": "(000-1)", "contact": "PtIn2", "contact_structure": "relaxed from COD 9009697", "contact_space_group": "Fm-3m", "spin": "none, so any magnetic order is left out", "terminating_element": null, "segregated_element": null, "method": "Periodic cells of alternating semiconductor and contact, each with two interfaces and its own orientation of the contact, which takes the strain. The learned potential PET-MAD chose each cell's endings and arrangement. Our DFT code then relaxed all but the semiconductor's middle in r²SCAN (PAW, 480 eV). A barrier joins r²SCAN's Fermi level to the bulk's HSE06 band edges through the electrostatic potential in that middle, with spin–orbit coupling in the valence edge. It is the named face's, and the interface energy is the mean of that face's and the opposite one's. The interface energy is against the bulk semiconductor and the strained contact, whose strain energy is the learned potential's, at the chemical potentials given, which are in the middle of any range that is left free, and against the pure element for any added atoms. That with no reservoir has each cell at the potentials that favour it least, of those that the two crystals allow. A relaxation has settled once its forces are under 0.12 eV/Å and the next step promises under 0.03 eV, or once they are under 0.35 eV/Å and two steps have gained under 0.03 eV.", "check_against_measurements": {"summary": "This method failed its comparison with measurements on such contacts. Against published electron barriers of 13 contacts on GaN and AlN, it was 1.16 eV off (root mean square), though studies of n-type and p-type layers differ by more than that among themselves. Within one study, the difference between two contacts was 1.00 eV off, which is worse than the 0.42 eV of predicting none. AlGaN₂, BN, most compounds and interface energies are unchecked. That comparison came before the search was made to favour stoichiometric faces, and a rerun of most of its cases was still worse than predicting none. The calculated gaps of GaN and AlN are 3.15 and 5.61 eV, against a measured 3.43 (Liu et al., MRS Proceedings) and 6.02 (Physical Review B 82, 075208, 2010). So these values are this method's, and aren't known to be a real contact's.", "properties": {}}, "notes": ["on this polar face the barrier is rough, as the potential's slope in the semiconductor's middle is followed in a straight line to the face", "every interface is clean and at 0 K; the search lets the outer 3 to 4 Å of each crystal mix, which for a reactive metal can take up most or all of the contact, as that may be only 11 Å thick", "the search is short and can miss the lowest arrangement, and the barriers have no image lowering or band bending", "the k-mesh is shifted to leave out the zone's centre, so states at a band's very edge aren't sampled; a negative barrier means that the Fermi level lies in the band, and its size is rough", "VASP supplied the band edges' small steps from the k-mesh to the true extrema, and the spin–orbit shift", "in choosing the cells, any more or less N than a stoichiometric face has was priced at whichever end of the semiconductor's range of chemical potentials favours it least", "the search could add or remove outer atoms, so the element that meets the contact needn't be the one that usually ends this face"], "electron_barrier_eV": 3.19, "hole_barrier_eV": 2.42, "hse06_band_gap_eV": 5.61, "interface_energy_J_per_m2": 2.12, "interface_energy_with_no_reservoir_J_per_m2": 2.28, "values_are": "means over the cells", "cells_without_a_result": 0, "barrier_standard_error_eV": 0.19, "barrier_standard_error_is": "from the 0.27 eV by which such a contact's cells usually scatter", "chemical_potentials_against_the_elements_eV": {"Al": -1.63, "N": -1.63, "Pt": -0.91, "In": -0.46}, "cells": [{"contact_face": "(111)", "contact_strains_percent": [2.9, 2.9], "area_angstrom2": 75.2, "formula": "Al81In32N81Pt18", "electron_barrier_eV": 3.06, "hole_barrier_eV": 2.55, "interface_energy_J_per_m2": 2.15, "rough_electron_barrier_at_the_opposite_face_eV": 2.8, "k_mesh": [4, 4, 1], "largest_force_eV_per_angstrom": 0.014, "relaxation_settled": true, "thickest_mixed_layer_angstrom": 0.0, "contact_atoms": 50, "contact_atoms_over_3.6_angstrom_from_the_semiconductors": 36, "structure_from_the_learned_potential": {"lattice_angstrom": [[9.318, 0.0, 0.0], [4.659, 8.069, 0.0], [4.656, 1.784, 37.795]], "species": ["In", "In", "In", "In", "In", "In", "In", "In", "Pt", "Pt", "Pt", "Pt", "Pt", "Pt", "Al", "Al", "Al", "Al", "Al", "Al", "Al", "Al", "Al", "N", "N", "N", "N", "N", "N", "N", "N", "N", "Al", "Al", "Al", "Al", "Al", "Al", "Al", "Al", "Al", "N", "N", "N", "N", "N", "N", "N", "N", "N", "Al", "Al", "Al", "Al", "Al", "Al", "Al", "Al", "Al", "N", "N", "N", "N", "N", "N", "N", "N", "N", "Al", "Al", "Al", "Al", "Al", "Al", "Al", "Al", "Al", "N", "N", "N", "N", "N", "N", "N", "N", "N", "Al", "Al", "Al", "Al", "Al", "Al", "Al", "Al", "Al", "N", "N", "N", "N", "N", "N", "N", "N", "N", "Al", "Al", "Al", "Al", "Al", "Al", "Al", "Al", "Al", "N", "N", "N", "N", "N", "N", "N", "N", "N", "Al", "Al", "Al", "Al", "Al", "Al", "Al", "Al", "Al", "N", "N", "N", "N", "N", "N", "N", "N", "N", "Al", "Al", "Al", "Al", "Al", "Al", "Al", "Al", "Al", "N", "N", "N", "N", "N", "N", "N", "N", "N", "Al", "Al", "Al", "Al", "Al", "Al", "Al", "Al", "Al", "N", "N", "N", "N", "N", "N", "N", "N", "N", "In", "In", "In", "In", "In", "In", "In", "In", "Pt", "Pt", "Pt", "Pt", "In", "In", "In", "In", "In", "In", "In", "In", "Pt", "Pt", "Pt", "Pt", "In", "In", "In", "In", "In", "In", "In", "In", "Pt", "Pt", "Pt", "Pt"], "cartesian_positions_angstrom": [[6.26, 6.316, -15.269], [3.82, 2.281, -15.268], [8.528, 2.178, -15.264], [10.859, 6.28, -14.875], [1.549, 0.907, -13.202], [4.466, 5.064, -13.126], [5.79, 1.337, -13.119], [8.345, 4.351, -13.113], [8.388, 1.71, -12.532], [3.495, 2.634, -12.533], [6.728, 6.424, -12.535], [12.174, 7.23, -12.413], [9.373, 6.929, -12.412], [11.032, 4.654, -12.409], [9.248, 0.006, -10.382], [7.795, 8.003, -10.38], [1.596, 2.746, -10.378], [10.874, 7.996, -10.245], [12.358, 5.411, -10.245], [9.381, 5.418, -10.242], [4.619, 2.678, -10.235], [6.222, 5.422, -10.236], [7.796, 2.661, -10.233], [1.554, 0.895, -9.816], [6.212, 3.587, -9.771], [9.333, 3.598, -9.703], [4.663, 0.877, -9.704], [4.64, 6.282, -9.705], [7.735, 0.886, -9.629], [7.79, 6.253, -9.627], [3.114, 3.617, -9.626], [10.872, 6.276, -9.529], [1.553, 0.896, -7.837], [6.212, 3.587, -7.777], [4.657, 0.886, -7.764], [9.328, 3.589, -7.763], [4.651, 6.283, -7.764], [7.76, 0.891, -7.725], [7.772, 6.275, -7.724], [3.104, 3.593, -7.724], [10.871, 6.276, -7.66], [4.669, 2.685, -7.197], [6.203, 5.373, -7.198], [7.763, 2.7, -7.198], [0.013, 0.004, -7.196], [1.55, 2.676, -7.195], [3.096, 0.008, -7.196], [6.203, 0.011, -7.145], [3.12, 5.381, -7.145], [9.312, 5.366, -7.145], [0.01, 0.002, -5.276], [10.869, 2.68, -5.276], [12.433, 5.379, -5.248], [7.759, 8.076, -5.276], [4.663, 2.687, -5.274], [6.208, 5.378, -5.274], [10.867, 8.077, -5.248], [7.766, 2.694, -5.274], [9.314, 5.372, -5.248], [7.77, 0.899, -4.691], [9.319, 3.579, -4.684], [10.871, 6.276, -4.682], [1.553, 0.896, -4.684], [3.106, 3.58, -4.691], [4.664, 6.28, -4.683], [4.652, 0.898, -4.683], [6.212, 3.586, -4.691], [7.759, 6.278, -4.691], [7.765, 0.897, -2.781], [9.318, 3.586, -2.781], [10.871, 6.276, -2.781], [1.553, 0.897, -2.781], [3.106, 3.586, -2.781], [4.659, 6.276, -2.781], [4.659, 0.897, -2.781], [6.212, 3.586, -2.781], [7.765, 6.276, -2.781], [0.0, 0.0, -2.193], [10.871, 2.69, -2.193], [12.424, 5.38, -2.193], [7.765, 8.069, -2.193], [4.659, 2.69, -2.193], [6.212, 5.38, -2.193], [10.871, 8.069, -2.193], [7.765, 2.69, -2.193], [9.318, 5.38, -2.193], [0.0, 0.0, -0.294], [10.871, 2.69, -0.294], [12.424, 5.38, -0.294], [7.765, 8.069, -0.294], [4.659, 2.69, -0.294], [6.212, 5.38, -0.294], [10.871, 8.069, -0.294], [7.765, 2.69, -0.294], [9.318, 5.38, -0.294], [7.765, 0.897, 0.294], [9.318, 3.586, 0.294], [10.871, 6.276, 0.294], [1.553, 0.897, 0.294], [3.106, 3.586, 0.294], [4.659, 6.276, 0.294], [4.659, 0.897, 0.294], [6.212, 3.586, 0.294], [7.765, 6.276, 0.294], [7.765, 0.897, 2.193], [9.318, 3.586, 2.193], [10.871, 6.276, 2.193], [1.553, 0.897, 2.193], [3.106, 3.586, 2.193], [4.659, 6.276, 2.193], [4.659, 0.897, 2.193], [6.212, 3.586, 2.193], [7.765, 6.276, 2.193], [0.0, 0.0, 2.781], [10.871, 2.69, 2.781], [12.424, 5.38, 2.781], [7.765, 8.069, 2.781], [4.659, 2.69, 2.781], [6.212, 5.38, 2.781], [10.871, 8.069, 2.781], [7.765, 2.69, 2.781], [9.318, 5.38, 2.781], [0.011, 0.002, 4.676], [10.872, 2.69, 4.693], [12.428, 5.37, 4.676], [7.756, 8.071, 4.676], [4.653, 2.697, 4.676], [6.213, 5.38, 4.676], [10.872, 8.069, 4.679], [7.772, 2.697, 4.676], [9.316, 5.37, 4.676], [7.779, 0.904, 5.244], [9.322, 3.584, 5.307], [10.871, 6.26, 5.244], [1.553, 0.901, 5.307], [3.102, 3.584, 5.308], [4.66, 6.275, 5.275], [4.646, 0.904, 5.244], [6.212, 3.587, 5.275], [7.764, 6.275, 5.274], [10.871, 6.252, 7.12], [7.786, 0.909, 7.121], [4.638, 0.909, 7.12], [7.766, 6.277, 7.167], [4.658, 6.277, 7.168], [6.212, 3.586, 7.168], [9.324, 3.583, 7.226], [3.101, 3.583, 7.226], [1.553, 0.904, 7.226], [6.212, -0.0, 7.579], [6.213, 5.38, 7.777], [9.318, 5.395, 7.779], [7.752, 2.681, 7.779], [12.423, 5.396, 7.779], [7.779, 8.062, 7.78], [4.674, 2.681, 7.78], [13.963, 8.061, 7.78], [10.871, 2.69, 7.877], [10.873, 8.068, 9.391], [6.214, 5.379, 9.663], [12.394, 5.439, 9.678], [7.835, 8.067, 9.679], [9.351, 5.439, 9.68], [7.733, 2.632, 9.679], [13.91, 8.067, 9.681], [4.697, 2.634, 9.681], [1.555, 2.69, 9.85], [10.872, 6.38, 10.21], [7.674, 0.845, 10.21], [4.752, 0.845, 10.211], [1.555, 0.823, 10.264], [3.169, 3.622, 10.265], [9.256, 3.623, 10.266], [7.732, 6.258, 10.358], [4.693, 6.256, 10.36], [6.215, 3.624, 10.363], [6.206, 0.003, 11.905], [8.091, 4.294, 11.983], [4.328, 4.299, 11.983], [6.218, 7.558, 11.984], [10.867, 2.691, 14.057], [8.554, 6.733, 14.115], [13.179, 6.736, 14.116], [6.207, 2.672, 14.12], [6.208, -0.002, 14.535], [3.887, 4.041, 14.581], [8.528, 4.038, 14.583], [6.207, 8.056, 14.584], [6.207, 5.38, 15.624], [3.866, 1.352, 15.579], [10.866, 5.367, 15.588], [8.549, 1.354, 15.581], [6.209, -0.003, 17.362], [8.539, 4.038, 17.398], [1.548, 0.001, 17.396], [3.872, 4.036, 17.398], [3.868, 1.336, 18.298], [6.201, 5.386, 18.332], [8.54, 1.336, 18.299], [10.861, 5.377, 18.311], [13.182, 6.722, 19.141], [10.86, 2.692, 19.138], [8.545, 6.727, 19.136], [6.204, 2.682, 19.091], [3.812, 1.305, 21.02], [6.198, 5.453, 21.041], [8.593, 1.307, 21.022], [10.859, 5.377, 21.035], [10.829, 2.661, 21.94], [13.214, 6.702, 21.947], [6.199, 2.686, 21.828], [8.528, 6.757, 21.94]]}, "structure_relaxed_in_r2scan": {"lattice_angstrom": [[9.318, 0.0, 0.0], [4.659, 8.069, 0.0], [4.656, 1.778, 37.731]], "species": ["In", "In", "In", "In", "In", "In", "In", "In", "Pt", "Pt", "Pt", "Pt", "Pt", "Pt", "Al", "Al", "Al", "Al", "Al", "Al", "Al", "Al", "Al", "N", "N", "N", "N", "N", "N", "N", "N", "N", "Al", "Al", "Al", "Al", "Al", "Al", "Al", "Al", "Al", "N", "N", "N", "N", "N", "N", "N", "N", "N", "Al", "Al", "Al", "Al", "Al", "Al", "Al", "Al", "Al", "N", "N", "N", "N", "N", "N", "N", "N", "N", "Al", "Al", "Al", "Al", "Al", "Al", "Al", "Al", "Al", "N", "N", "N", "N", "N", "N", "N", "N", "N", "Al", "Al", "Al", "Al", "Al", "Al", "Al", "Al", "Al", "N", "N", "N", "N", "N", "N", "N", "N", "N", "Al", "Al", "Al", "Al", "Al", "Al", "Al", "Al", "Al", "N", "N", "N", "N", "N", "N", "N", "N", "N", "Al", "Al", "Al", "Al", "Al", "Al", "Al", "Al", "Al", "N", "N", "N", "N", "N", "N", "N", "N", "N", "Al", "Al", "Al", "Al", "Al", "Al", "Al", "Al", "Al", "N", "N", "N", "N", "N", "N", "N", "N", "N", "Al", "Al", "Al", "Al", "Al", "Al", "Al", "Al", "Al", "N", "N", "N", "N", "N", "N", "N", "N", "N", "In", "In", "In", "In", "In", "In", "In", "In", "Pt", "Pt", "Pt", "Pt", "In", "In", "In", "In", "In", "In", "In", "In", "Pt", "Pt", "Pt", "Pt", "In", "In", "In", "In", "In", "In", "In", "In", "Pt", "Pt", "Pt", "Pt"], "cartesian_positions_angstrom": [[6.272, 6.345, -15.28], [3.837, 2.291, -15.285], [8.537, 2.192, -15.286], [10.885, 6.307, -14.871], [1.575, 0.965, -13.268], [4.439, 5.136, -13.166], [5.743, 1.318, -13.144], [8.348, 4.367, -13.154], [8.371, 1.718, -12.536], [3.522, 2.701, -12.536], [6.699, 6.45, -12.521], [12.141, 7.274, -12.382], [9.321, 6.917, -12.381], [11.031, 4.655, -12.373], [9.23, 0.001, -10.381], [7.807, 7.988, -10.379], [1.599, 2.768, -10.372], [10.884, 7.997, -10.231], [12.349, 5.4, -10.242], [9.377, 5.425, -10.244], [4.618, 2.683, -10.262], [6.221, 5.422, -10.251], [7.794, 2.656, -10.253], [1.553, 0.898, -9.831], [6.214, 3.587, -9.765], [9.324, 3.6, -9.695], [4.668, 0.884, -9.7], [4.636, 6.275, -9.699], [7.737, 0.894, -9.601], [7.781, 6.246, -9.605], [3.12, 3.611, -9.602], [10.87, 6.276, -9.514], [1.553, 0.896, -7.856], [6.212, 3.586, -7.799], [4.659, 0.888, -7.778], [9.325, 3.59, -7.774], [4.649, 6.28, -7.776], [7.762, 0.894, -7.726], [7.769, 6.272, -7.729], [3.107, 3.589, -7.726], [10.87, 6.275, -7.664], [4.672, 2.683, -7.187], [6.2, 5.372, -7.188], [7.763, 2.703, -7.186], [0.016, 0.002, -7.192], [1.548, 2.674, -7.191], [3.095, 0.011, -7.194], [6.203, 0.011, -7.137], [3.119, 5.38, -7.136], [9.312, 5.366, -7.136], [0.011, 0.001, -5.282], [10.868, 2.679, -5.281], [12.432, 5.379, -5.249], [7.758, 8.077, -5.283], [4.665, 2.686, -5.278], [6.206, 5.376, -5.278], [10.866, 8.077, -5.25], [7.764, 2.696, -5.277], [9.313, 5.372, -5.249], [7.771, 0.9, -4.688], [9.32, 3.579, -4.679], [10.871, 6.276, -4.676], [1.553, 0.896, -4.68], [3.106, 3.579, -4.688], [4.664, 6.281, -4.679], [4.652, 0.898, -4.679], [6.212, 3.586, -4.683], [7.758, 6.28, -4.688], [7.765, 0.897, -2.781], [9.318, 3.586, -2.781], [10.871, 6.276, -2.781], [1.553, 0.897, -2.781], [3.106, 3.586, -2.781], [4.659, 6.276, -2.781], [4.659, 0.897, -2.781], [6.212, 3.586, -2.781], [7.765, 6.276, -2.781], [0.0, 0.0, -2.193], [10.871, 2.69, -2.193], [12.424, 5.38, -2.193], [7.765, 8.069, -2.193], [4.659, 2.69, -2.193], [6.212, 5.38, -2.193], [10.871, 8.069, -2.193], [7.765, 2.69, -2.193], [9.318, 5.38, -2.193], [0.0, 0.0, -0.294], [10.871, 2.69, -0.294], [12.424, 5.38, -0.294], [7.765, 8.069, -0.294], [4.659, 2.69, -0.294], [6.212, 5.38, -0.294], [10.871, 8.069, -0.294], [7.765, 2.69, -0.294], [9.318, 5.38, -0.294], [7.765, 0.897, 0.294], [9.318, 3.586, 0.294], [10.871, 6.276, 0.294], [1.553, 0.897, 0.294], [3.106, 3.586, 0.294], [4.659, 6.276, 0.294], [4.659, 0.897, 0.294], [6.212, 3.586, 0.294], [7.765, 6.276, 0.294], [7.765, 0.897, 2.193], [9.318, 3.586, 2.193], [10.871, 6.276, 2.193], [1.553, 0.897, 2.193], [3.106, 3.586, 2.193], [4.659, 6.276, 2.193], [4.659, 0.897, 2.193], [6.212, 3.586, 2.193], [7.765, 6.276, 2.193], [0.0, 0.0, 2.781], [10.871, 2.69, 2.781], [12.424, 5.38, 2.781], [7.765, 8.069, 2.781], [4.659, 2.69, 2.781], [6.212, 5.38, 2.781], [10.871, 8.069, 2.781], [7.765, 2.69, 2.781], [9.318, 5.38, 2.781], [0.009, 0.002, 4.681], [10.87, 2.689, 4.695], [12.426, 5.37, 4.68], [7.755, 8.071, 4.68], [4.652, 2.696, 4.68], [6.212, 5.379, 4.68], [10.87, 8.069, 4.684], [7.771, 2.696, 4.68], [9.314, 5.37, 4.681], [7.777, 0.904, 5.24], [9.321, 3.584, 5.3], [10.87, 6.262, 5.238], [1.553, 0.901, 5.301], [3.102, 3.584, 5.3], [4.66, 6.275, 5.268], [4.646, 0.904, 5.24], [6.211, 3.587, 5.269], [7.764, 6.276, 5.268], [10.87, 6.252, 7.123], [7.784, 0.909, 7.124], [4.637, 0.908, 7.125], [7.763, 6.276, 7.168], [4.659, 6.275, 7.168], [6.211, 3.586, 7.169], [9.322, 3.582, 7.225], [3.1, 3.582, 7.224], [1.553, 0.902, 7.225], [6.211, -0.0, 7.573], [6.211, 5.378, 7.767], [9.317, 5.394, 7.763], [7.751, 2.682, 7.768], [12.423, 5.393, 7.764], [7.776, 8.061, 7.768], [4.67, 2.682, 7.768], [13.963, 8.061, 7.765], [10.87, 2.689, 7.863], [10.869, 8.07, 9.391], [6.211, 5.38, 9.668], [12.392, 5.44, 9.672], [7.832, 8.061, 9.68], [9.348, 5.441, 9.672], [7.725, 2.633, 9.68], [13.907, 8.062, 9.675], [4.696, 2.632, 9.68], [1.552, 2.69, 9.838], [10.87, 6.378, 10.192], [7.676, 0.844, 10.195], [4.746, 0.844, 10.197], [1.551, 0.823, 10.252], [3.168, 3.623, 10.252], [9.254, 3.623, 10.25], [7.738, 6.256, 10.346], [4.684, 6.258, 10.342], [6.21, 3.619, 10.35], [6.215, -0.008, 11.909], [8.117, 4.301, 11.989], [4.312, 4.298, 11.989], [6.197, 7.585, 12.0], [10.849, 2.687, 14.038], [8.554, 6.733, 14.11], [13.166, 6.734, 14.082], [6.201, 2.663, 14.107], [6.207, 0.001, 14.546], [3.886, 4.041, 14.586], [8.517, 4.043, 14.586], [6.206, 8.052, 14.596], [6.194, 5.374, 15.599], [3.848, 1.351, 15.532], [10.857, 5.355, 15.561], [8.534, 1.341, 15.539], [6.211, -0.013, 17.351], [8.552, 4.045, 17.39], [1.553, 0.008, 17.392], [3.873, 4.046, 17.392], [3.895, 1.349, 18.255], [6.213, 5.399, 18.315], [8.553, 1.345, 18.27], [10.876, 5.392, 18.293], [13.2, 6.735, 19.081], [10.898, 2.706, 19.083], [8.553, 6.741, 19.064], [6.224, 2.701, 19.021], [3.816, 1.317, 21.0], [6.211, 5.474, 21.042], [8.612, 1.302, 21.012], [10.856, 5.379, 21.008], [10.836, 2.672, 21.878], [13.212, 6.706, 21.879], [6.21, 2.702, 21.742], [8.548, 6.767, 21.865]]}}, {"contact_face": "(111)", "contact_strains_percent": [4.8, 4.8], "area_angstrom2": 58.5, "formula": "Al63In26N63Pt12", "electron_barrier_eV": 3.32, "hole_barrier_eV": 2.29, "interface_energy_J_per_m2": 2.09, "rough_electron_barrier_at_the_opposite_face_eV": 2.56, "k_mesh": [4, 4, 1], "largest_force_eV_per_angstrom": 0.026, "relaxation_settled": true, "thickest_mixed_layer_angstrom": 0.0, "contact_atoms": 38, "contact_atoms_over_3.6_angstrom_from_the_semiconductors": 27, "structure_from_the_learned_potential": {"lattice_angstrom": [[6.212, 5.38, 0.0], [-7.765, 2.69, 0.0], [-1.181, -0.441, 37.771]], "species": ["In", "In", "In", "In", "In", "In", "Pt", "In", "In", "Pt", "Pt", "Al", "Al", "Al", "Al", "Al", "Al", "Al", "N", "N", "N", "N", "N", "N", "N", "Al", "Al", "Al", "Al", "Al", "Al", "Al", "N", "N", "N", "N", "N", "N", "N", "Al", "Al", "Al", "Al", "Al", "Al", "Al", "N", "N", "N", "N", "N", "N", "N", "Al", "Al", "Al", "Al", "Al", "Al", "Al", "N", "N", "N", "N", "N", "N", "N", "Al", "Al", "Al", "Al", "Al", "Al", "Al", "N", "N", "N", "N", "N", "N", "N", "Al", "Al", "Al", "Al", "Al", "Al", "Al", "N", "N", "N", "N", "N", "N", "N", "Al", "Al", "Al", "Al", "Al", "Al", "Al", "N", "N", "N", "N", "N", "N", "N", "Al", "Al", "Al", "Al", "Al", "Al", "Al", "N", "N", "N", "N", "N", "N", "N", "Al", "Al", "Al", "Al", "Al", "Al", "Al", "N", "N", "N", "N", "N", "N", "N", "In", "In", "In", "In", "In", "In", "Pt", "Pt", "Pt", "In", "In", "In", "In", "In", "In", "Pt", "Pt", "Pt", "In", "In", "In", "In", "In", "In", "Pt", "Pt", "Pt"], "cartesian_positions_angstrom": [[3.257, 5.789, -15.662], [-6.167, 3.992, -15.321], [-1.366, 4.905, -15.248], [1.347, 6.962, -13.363], [-4.033, 5.007, -13.275], [-1.355, 1.926, -13.319], [3.302, 5.109, -12.986], [-1.816, 7.102, -12.905], [1.018, 3.746, -12.858], [-1.522, 4.477, -12.396], [-6.266, 3.702, -12.375], [3.125, 5.362, -10.427], [-3.018, 5.333, -10.289], [-1.559, 2.792, -10.304], [-0.086, 5.323, -10.277], [-4.752, 2.715, -10.242], [0.063, 0.091, -10.151], [1.587, 2.591, -10.158], [1.521, 6.251, -9.818], [-1.559, 0.948, -9.771], [3.151, 3.559, -9.76], [-3.162, 3.556, -9.667], [-1.552, 6.339, -9.643], [0.047, 3.553, -9.631], [-6.193, 3.575, -9.447], [1.549, 6.263, -7.811], [-1.568, 0.916, -7.792], [3.125, 3.588, -7.788], [-3.12, 3.574, -7.74], [-1.557, 6.291, -7.721], [0.014, 3.582, -7.718], [-6.204, 3.582, -7.59], [3.103, 5.381, -7.231], [0.003, 5.386, -7.195], [-3.106, 5.372, -7.191], [-1.553, 2.693, -7.189], [-4.643, 2.65, -7.153], [-0.036, 0.011, -7.157], [1.578, 2.713, -7.152], [-4.645, 2.67, -5.248], [-3.108, 5.378, -5.268], [-1.553, 2.688, -5.267], [0.005, 5.384, -5.269], [-0.02, 0.001, -5.248], [1.564, 2.706, -5.246], [3.105, 5.38, -5.289], [-6.211, 3.585, -4.703], [3.115, 3.595, -4.687], [-3.104, 3.587, -4.688], [-1.553, 6.273, -4.693], [-1.565, 0.9, -4.687], [-0.002, 3.588, -4.693], [1.556, 6.264, -4.684], [-6.212, 3.586, -2.781], [3.106, 3.586, -2.781], [-3.106, 3.586, -2.781], [-1.553, 6.276, -2.781], [-1.553, 0.897, -2.781], [0.0, 3.586, -2.781], [1.553, 6.276, -2.781], [-4.659, 2.69, -2.193], [-3.106, 5.38, -2.193], [-1.553, 2.69, -2.193], [0.0, 5.38, -2.193], [0.0, 0.0, -2.193], [1.553, 2.69, -2.193], [3.106, 5.38, -2.193], [-4.659, 2.69, -0.294], [-3.106, 5.38, -0.294], [-1.553, 2.69, -0.294], [0.0, 5.38, -0.294], [0.0, 0.0, -0.294], [1.553, 2.69, -0.294], [3.106, 5.38, -0.294], [-6.212, 3.586, 0.294], [3.106, 3.586, 0.294], [-3.106, 3.586, 0.294], [-1.553, 6.276, 0.294], [-1.553, 0.897, 0.294], [0.0, 3.586, 0.294], [1.553, 6.276, 0.294], [-6.212, 3.586, 2.193], [3.106, 3.586, 2.193], [-3.106, 3.586, 2.193], [-1.553, 6.276, 2.193], [-1.553, 0.897, 2.193], [0.0, 3.586, 2.193], [1.553, 6.276, 2.193], [-4.659, 2.69, 2.781], [-3.106, 5.38, 2.781], [-1.553, 2.69, 2.781], [0.0, 5.38, 2.781], [0.0, 0.0, 2.781], [1.553, 2.69, 2.781], [3.106, 5.38, 2.781], [-4.658, 2.69, 4.682], [-3.11, 5.374, 4.682], [-1.556, 2.694, 4.678], [0.007, 5.381, 4.678], [0.008, -0.002, 4.682], [1.552, 2.684, 4.678], [3.106, 5.386, 4.682], [-6.204, 3.583, 5.29], [3.099, 3.59, 5.261], [-3.112, 3.581, 5.29], [-1.553, 6.267, 5.261], [-1.545, 0.901, 5.261], [0.0, 3.586, 5.264], [1.552, 6.284, 5.29], [-1.528, 0.905, 7.15], [-1.557, 6.251, 7.15], [3.087, 3.603, 7.15], [0.001, 3.586, 7.154], [1.556, 6.296, 7.2], [-6.194, 3.574, 7.2], [-3.124, 3.578, 7.201], [3.134, 5.402, 7.732], [-3.138, 5.391, 7.731], [-1.546, 8.035, 7.731], [0.004, 5.368, 7.764], [1.542, 2.692, 7.764], [-1.543, 2.698, 7.765], [-4.658, 2.689, 7.867], [3.191, 5.436, 9.609], [-1.544, 7.969, 9.607], [-3.195, 5.423, 9.608], [0.007, 5.372, 9.657], [1.547, 2.689, 9.656], [-1.546, 2.698, 9.658], [-4.657, 2.69, 9.864], [-1.585, 6.18, 10.23], [3.041, 3.663, 10.232], [-1.451, 0.916, 10.233], [-3.069, 3.647, 10.262], [1.59, 6.215, 10.261], [-6.282, 3.587, 10.26], [0.002, 3.586, 10.39], [1.892, 4.772, 11.924], [-1.974, 4.632, 11.925], [0.086, 1.351, 11.926], [2.621, 2.625, 14.076], [-2.165, 1.76, 14.076], [-0.516, 6.339, 14.077], [-2.558, 4.465, 14.512], [2.025, 5.321, 14.517], [0.471, 0.933, 14.515], [4.643, 4.471, 15.458], [-0.021, 3.578, 15.47], [-4.678, 2.677, 15.464], [-2.611, 4.477, 17.302], [0.497, 0.895, 17.301], [2.053, 5.359, 17.303], [4.643, 4.463, 18.171], [-0.027, 3.571, 18.19], [-4.682, 2.692, 18.172], [-2.1, 1.772, 18.919], [-0.522, 6.271, 18.917], [2.564, 2.683, 18.986], [4.689, 4.399, 20.874], [-0.057, 3.546, 20.894], [-4.674, 2.76, 20.891], [-2.101, 1.803, 21.682], [-0.5, 6.299, 21.68], [2.561, 2.658, 21.778]]}, "structure_relaxed_in_r2scan": {"lattice_angstrom": [[6.212, 5.38, 0.0], [-7.765, 2.69, 0.0], [-1.046, -0.455, 37.809]], "species": ["In", "In", "In", "In", "In", "In", "Pt", "In", "In", "Pt", "Pt", "Al", "Al", "Al", "Al", "Al", "Al", "Al", "N", "N", "N", "N", "N", "N", "N", "Al", "Al", "Al", "Al", "Al", "Al", "Al", "N", "N", "N", "N", "N", "N", "N", "Al", "Al", "Al", "Al", "Al", "Al", "Al", "N", "N", "N", "N", "N", "N", "N", "Al", "Al", "Al", "Al", "Al", "Al", "Al", "N", "N", "N", "N", "N", "N", "N", "Al", "Al", "Al", "Al", "Al", "Al", "Al", "N", "N", "N", "N", "N", "N", "N", "Al", "Al", "Al", "Al", "Al", "Al", "Al", "N", "N", "N", "N", "N", "N", "N", "Al", "Al", "Al", "Al", "Al", "Al", "Al", "N", "N", "N", "N", "N", "N", "N", "Al", "Al", "Al", "Al", "Al", "Al", "Al", "N", "N", "N", "N", "N", "N", "N", "Al", "Al", "Al", "Al", "Al", "Al", "Al", "N", "N", "N", "N", "N", "N", "N", "In", "In", "In", "In", "In", "In", "Pt", "Pt", "Pt", "In", "In", "In", "In", "In", "In", "Pt", "Pt", "Pt", "In", "In", "In", "In", "In", "In", "Pt", "Pt", "Pt"], "cartesian_positions_angstrom": [[3.151, 5.828, -15.635], [-6.283, 4.005, -15.298], [-1.469, 4.912, -15.26], [1.267, 6.911, -13.356], [-4.023, 4.927, -13.315], [-1.344, 1.923, -13.351], [3.293, 5.111, -12.958], [-1.834, 7.112, -12.954], [1.034, 3.708, -12.85], [-1.491, 4.498, -12.411], [-6.269, 3.689, -12.387], [3.123, 5.361, -10.415], [-3.018, 5.332, -10.301], [-1.548, 2.802, -10.327], [-0.093, 5.319, -10.308], [-4.764, 2.725, -10.265], [0.078, 0.092, -10.194], [1.585, 2.575, -10.163], [1.522, 6.253, -9.81], [-1.557, 0.95, -9.773], [3.15, 3.557, -9.745], [-3.162, 3.552, -9.671], [-1.555, 6.34, -9.643], [0.054, 3.554, -9.622], [-6.196, 3.568, -9.42], [1.547, 6.268, -7.835], [-1.56, 0.917, -7.818], [3.126, 3.584, -7.803], [-3.12, 3.572, -7.762], [-1.556, 6.295, -7.744], [0.017, 3.583, -7.734], [-6.205, 3.58, -7.594], [3.106, 5.383, -7.231], [0.004, 5.39, -7.188], [-3.103, 5.371, -7.185], [-1.552, 2.692, -7.184], [-4.64, 2.65, -7.14], [-0.038, 0.01, -7.141], [1.58, 2.715, -7.136], [-4.644, 2.67, -5.252], [-3.106, 5.377, -5.276], [-1.553, 2.689, -5.276], [0.005, 5.385, -5.277], [-0.022, 0.001, -5.25], [1.565, 2.707, -5.248], [3.106, 5.382, -5.301], [-6.21, 3.585, -4.693], [3.118, 3.597, -4.682], [-3.102, 3.588, -4.681], [-1.552, 6.273, -4.685], [-1.566, 0.902, -4.681], [-0.002, 3.59, -4.686], [1.558, 6.263, -4.679], [-6.212, 3.586, -2.781], [3.106, 3.586, -2.781], [-3.106, 3.586, -2.781], [-1.553, 6.276, -2.781], [-1.553, 0.897, -2.781], [0.0, 3.586, -2.781], [1.553, 6.276, -2.781], [-4.659, 2.69, -2.193], [-3.106, 5.38, -2.193], [-1.553, 2.69, -2.193], [0.0, 5.38, -2.193], [0.0, 0.0, -2.193], [1.553, 2.69, -2.193], [3.106, 5.38, -2.193], [-4.659, 2.69, -0.294], [-3.106, 5.38, -0.294], [-1.553, 2.69, -0.294], [0.0, 5.38, -0.294], [0.0, 0.0, -0.294], [1.553, 2.69, -0.294], [3.106, 5.38, -0.294], [-6.212, 3.586, 0.294], [3.106, 3.586, 0.294], [-3.106, 3.586, 0.294], [-1.553, 6.276, 0.294], [-1.553, 0.897, 0.294], [0.0, 3.586, 0.294], [1.553, 6.276, 0.294], [-6.212, 3.586, 2.193], [3.106, 3.586, 2.193], [-3.106, 3.586, 2.193], [-1.553, 6.276, 2.193], [-1.553, 0.897, 2.193], [0.0, 3.586, 2.193], [1.553, 6.276, 2.193], [-4.659, 2.69, 2.781], [-3.106, 5.38, 2.781], [-1.553, 2.69, 2.781], [0.0, 5.38, 2.781], [0.0, 0.0, 2.781], [1.553, 2.69, 2.781], [3.106, 5.38, 2.781], [-4.66, 2.69, 4.684], [-3.113, 5.375, 4.686], [-1.558, 2.694, 4.681], [0.004, 5.381, 4.681], [0.006, -0.003, 4.686], [1.55, 2.685, 4.681], [3.104, 5.387, 4.686], [-6.205, 3.584, 5.283], [3.096, 3.592, 5.255], [-3.113, 3.581, 5.284], [-1.555, 6.266, 5.255], [-1.546, 0.901, 5.255], [-0.001, 3.586, 5.26], [1.55, 6.284, 5.283], [-1.531, 0.906, 7.15], [-1.56, 6.25, 7.15], [3.083, 3.602, 7.15], [-0.002, 3.586, 7.154], [1.552, 6.296, 7.199], [-6.197, 3.576, 7.199], [-3.126, 3.578, 7.2], [3.129, 5.402, 7.717], [-3.142, 5.39, 7.719], [-1.548, 8.036, 7.715], [0.001, 5.368, 7.754], [1.539, 2.693, 7.756], [-1.546, 2.699, 7.754], [-4.661, 2.69, 7.854], [3.187, 5.434, 9.599], [-1.55, 7.968, 9.597], [-3.199, 5.426, 9.602], [-0.004, 5.373, 9.656], [1.542, 2.692, 9.659], [-1.549, 2.692, 9.655], [-4.662, 2.69, 9.852], [-1.592, 6.184, 10.217], [3.039, 3.664, 10.221], [-1.458, 0.91, 10.213], [-3.073, 3.647, 10.247], [1.585, 6.214, 10.246], [-6.287, 3.586, 10.247], [-0.004, 3.588, 10.379], [1.894, 4.792, 11.926], [-1.992, 4.617, 11.931], [0.083, 1.324, 11.931], [2.622, 2.604, 14.082], [-2.148, 1.754, 14.06], [-0.507, 6.315, 14.057], [-2.559, 4.462, 14.532], [2.037, 5.304, 14.522], [0.477, 0.925, 14.53], [4.647, 4.502, 15.478], [-0.031, 3.605, 15.52], [-4.675, 2.687, 15.474], [-2.59, 4.467, 17.317], [0.505, 0.868, 17.306], [2.056, 5.347, 17.298], [4.634, 4.464, 18.181], [0.004, 3.567, 18.22], [-4.68, 2.685, 18.161], [-2.109, 1.788, 18.934], [-0.511, 6.288, 18.949], [2.572, 2.696, 19.029], [4.718, 4.386, 20.882], [-0.015, 3.533, 20.916], [-4.652, 2.765, 20.882], [-2.089, 1.819, 21.68], [-0.477, 6.317, 21.71], [2.582, 2.672, 21.839]]}}], "notes_on_the_results": {"notes": ["the search could add or remove atoms at the chemical potentials given, as if from a reservoir, and the interface energy includes what that gained; had the two crystals been their only source, with pure elements left over, the same cells would give 2.28 J/m², or less if those elements reacted in turn"]}, "run_times": ["structure search with the learned potential PET-MAD, 2 runs (164 to 212 atoms): 914 to 1,166 s each on 16 vCPUs (AMD EPYC).", "r²SCAN relaxation in our DFT code, 2 runs (164 to 212 atoms): 308 to 769 s each on 16 vCPUs (AMD EPYC, Intel Xeon).", "r²SCAN single point in our DFT code (212 atoms): 1,546 s on 16 vCPUs (Intel Xeon).", "r²SCAN single point in our DFT code (164 atoms): 239 s on 16 vCPUs (Intel Xeon)."]}